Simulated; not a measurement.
{"formula": "Ca2Cu3O5", "space_group": "Cmmm", "property": "band gap and magnetic moments under pressure", "method": {"name": "r²SCAN, from cells of slightly less and more volume with the shape and atoms relaxed, at 0 K", "program": "dft", "known_error": "In our tests of r²SCAN on nine mostly stiff crystals without moments, the gap's dE/d ln V was on average 1.0 eV from the measured one and its dE/dP 7 meV per GPa, though a soft crystal's error per GPa can be many times that, and those tests say nothing of a magnet's slopes."}, "notes": ["The remaining notes are on the crystal's structure and ground state.", "r²SCAN can choose the wrong magnetic order, or give one to a crystal that really has none."], "caution": "Some of these results are doubtful; see the notes after them.", "values": {"gap_slope_with_pressure_meV_per_GPa": 0.0, "gap_slope_with_log_volume_eV": 0.0, "least_direct_gap_slope_with_log_volume_eV": -0.54, "log_moment_slope_with_log_volume": 0.18, "hydrostatic_bulk_modulus_GPa": 112}, "structure": {"cell": {"a": 3.857, "b": 19.076, "c": 3.192}, "sites": [["Ca", "4i", 0, 0.1005, 0], ["Cu", "2c", 0.5, 0, 0.5], ["Cu", "4j", 0, 0.3004, 0.5], ["O", "2d", 0, 0, 0.5], ["O", "4j", 0, 0.2, 0.5], ["O", "4j", 0, 0.3999, 0.5]], "relaxed_in": "r²SCAN", "starting_structure": "a calculated one, made by putting other elements into a structure from the Materials Project or the Crystallography Open Database and relaxing it with the learned potential PET-OMat"}, "ground_state": {"method": "r²SCAN", "program": "dft", "energy_above_hull_meV_per_atom": 28, "band_gap_eV": 0.66, "magnetic_order": "antiferromagnetic"}, "notes_on_the_results": {"notes": ["With 2% less and more volume (steps of 0.02 in ln V), and the shape and atoms relaxed, in the same magnetic order, the pressure changes by +2.33 and −2.14 GPa, which is a bulk modulus of 112 GPa. Each 1% of volume changes a by 0.20%, b by 0.17% and c by 0.63%.", "The r²SCAN gap changes by 0 meV when squeezed and by 0 meV when stretched, so dE/d ln V is 0.00 eV and dE/dP is 0.0 meV per GPa.", "The least direct gap changes by +10 meV when squeezed and by −11 meV when stretched, so its dE/d ln V is −0.54 eV and its dE/dP is 4.8 meV per GPa.", "The integral of the spin density's size, which is 0.21 μB per atom, changes by −0.37% when squeezed and by +0.35% when stretched, so d ln m/d ln V is 0.18.", "A slope of under 1 eV in the volume is within the method's error, so even its sign is unsure.", "The remaining notes are on the crystal's structure and ground state.", "Learned potentials relaxed some other structures of this formula and put them higher, and DFT didn't calculate them, so one may still be lower.", "Without a U, the gap in r²SCAN of a compound with moments on an open d shell can be several times too narrow."]}, "run_times": {"this_property": ["r²SCAN relaxation in a fixed cell, 7 runs (20 atoms, 192 k-points, spin-polarised): from 26 s (1 step) to 71 s (3 steps) on 16 vCPUs, summing to 5.3 min.", "r²SCAN single point with band energies, 3 runs (20 atoms, 192 k-points, bands at 61 k-points, spin-polarised): 26 to 39 s each on 16 vCPUs (AMD EPYC), summing to 92 s.", "Together these used 1.8 vCPU-hours."]}}